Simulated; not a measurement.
{"formula": "ZnSnO3", "space_group": "Pnma", "property": "band gap", "method": {"name": "HSE06, without phonons or spin–orbit coupling, but for the values that name the coupling", "program": "dft", "known_error": "In our tests on 31 oxides and halides of Zn, Cd, Ga, In, Ge, Sn or Sb, HSE06's gap was nearly always narrower than the measured one, by 0.55 eV on average."}, "notes": ["HSE06's band edges were sought on its k-mesh, at points where the ground state's bands lie at or near their edges, and where its own levels pointed to a narrower gap. So a place that symmetry doesn't fix is usually taken from those bands, and is only rough.", "The change that spin–orbit coupling makes to the gap is from HSE06 made self-consistent with it.", "Coordinates of k are in the reciprocal axes of the conventional cell."], "caution": "The crystal's structure or ground state is in some doubt; see the notes after the results.", "structure": {"cell": {"a": 5.323, "b": 7.809, "c": 5.292}, "sites": [["Zn", "4c", 0.0293, 0.25, 0.4927], ["Sn", "4a", 0, 0, 0], ["O", "4c", 0.4077, 0.25, 0.3735], ["O", "8d", 0.1727, 0.5701, 0.3317]], "relaxed_in": "r²SCAN", "starting_structure": "a calculated one from the Open Quantum Materials Database"}, "values": {"band_gap_eV": 3.09, "gap_type": "indirect, but nearly direct", "valence_top_at": "near k = (0, 0, 0.33)", "conduction_bottom_at": "Γ", "least_direct_gap_eV": 3.12, "least_direct_gap_at": "Γ", "band_gap_with_spin_orbit_eV": 3.09, "least_direct_gap_with_spin_orbit_eV": 3.12}, "measured": ["Measured on ZnSnO3 (R-3): band gap 3.7 eV (powder, optical absorption).", "Measured on ZnSnO3 (phase not stated): band gap 3.5 eV (1e+20 carriers per cm³).", "Measured on ZnSnO3 (R-3): optical gap 3.7 eV (at an unstated temperature, by optical absorption)."], "ground_state": {"method": "r²SCAN", "program": "dft", "energy_above_hull_meV_per_atom": 73, "band_gap_eV": 2.03, "band_gap_with_spin_orbit_eV": 2.03, "magnetic_order": "none"}, "notes_on_the_results": {"notes": ["The remaining notes are on the crystal's structure and ground state.", "Another structure of this formula, one from the Materials Project in space group R3c, lies 41 meV per atom below the crystal."]}, "run_times": {"this_property": ["HSE06 single point with band energies, 2 runs (20 atoms): 16 s (24 k-points, bands at 2 k-points) and 23 s (54 k-points, bands at 8 k-points) on 16 vCPUs (AMD EPYC).", "HSE06+SOC single point with band energies (20 atoms, 24 k-points, bands at 2 k-points): 62 s on 32 vCPUs (AMD EPYC).", "Together these used 43 vCPU-minutes."]}}